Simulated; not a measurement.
{"formula": "ScNi8P2", "space_group": "C2/m", "property": "orbital make-up of the electronic states", "method": {"name": "r²SCAN, with Löwdin's projections of the states", "program": "our DFT code", "known_error": "In our tests on 61 crystals, our DFT code and VASP agreed within 0.05 eV on a centre and 1 point on a share nine times in ten, but another choice of orbitals often changes a share by 10 to 60% of itself, and typically moves a centre by 0.1 eV, or by 0.3 for an early metal's d and 0.7 for a metal's p."}, "notes": ["Our DFT code projects the states on free atoms' orbitals, made orthogonal by Löwdin's method, and our own script averages over energy, so counts and shares are approximate.", "A shell's centre is the mean energy of the middle 80% of its filled states, over all its element's atoms, and its marks are the means around their 10% and 90% points. Its count includes its share of the bonds, so a formally empty shell has one too.", "Energies are from the Fermi level, and states are counted down to −12 eV, or −17 for Sc 3d and P 3p. A shell may have gaps between its marks, so its centre is a mean and needn't be a level. Weight in a distant band can pull a mark far out, and the centre too.", "Densities of states are of both spins, and are converged to about 5%, except beside narrow peaks and in dips. Those at the Fermi level are averaged over about 0.1 eV, so beside a steep edge they take in its tail.", "The rest of the states lies in shells that aren't named, such as most elements' outer s, or in no orbital, as between the atoms. Most metals' empty p shells aren't projected on, so their neighbours' counts and shares take in part of that weight.", "The d shell of Sc is wide enough to take in part of the neighbours' states, so its weight in the filled states and at the Fermi level can be too high."], "structure": {"cell": {"a": 10.538, "b": 3.6, "c": 8.361, "beta": 126.48}, "sites": [["Sc", "2a", 0, 0, 0], ["Ni", "4i", 0.037, 0, 0.3831], ["Ni", "4i", 0.2432, 0, 0.885], ["Ni", "4i", 0.3178, 0, 0.6494], ["Ni", "4i", 0.3399, 0, 0.3668], ["P", "4i", 0.4302, 0, 0.1952]], "relaxed_in": "r²SCAN", "starting_structure": "a calculated one, made by putting other elements into a structure from the Materials Project or the Crystallography Open Database and relaxing it with the learned potential PET-OMat"}, "values": {"filled_shells": {"Sc 3d": {"electrons_per_atom": 1.9, "centre_eV": -2.72, "lower_mark_eV": -7.1, "upper_mark_eV": -0.7}, "Ni 3d": {"electrons_per_atom": 8.9, "centre_eV": -2.17, "lower_mark_eV": -4.1, "upper_mark_eV": -0.7}, "P 3p": {"electrons_per_atom": 3.8, "centre_eV": -5.78, "lower_mark_eV": -7.5, "upper_mark_eV": -2.2}}, "states_at_the_fermi_level_per_eV_per_atom": 0.65, "mean_states_per_eV_per_atom_in_ranges_from_the_fermi_level": {"−1.5 to 0 eV": 1.49, "−0.3 to 0 eV": 0.8, "0 to 0.3 eV": 0.68, "0 to 1.5 eV": 0.52}, "shares_at_the_fermi_level_percent": {"Ni 3d": 77, "P 3p": 8, "Sc 3d": 6, "the rest": 9}, "states_at_the_fermi_level_per_eV_per_atom_of_its_element": {"Sc 3d": 0.43, "Ni 3d": 0.69, "P 3p": 0.28}}, "ground_state": {"method": "r²SCAN", "program": "our DFT code", "energy_above_hull_meV_per_atom": 40, "magnetic_order": "none"}, "notes_on_the_results": {"notes": ["Within 1.5 eV of the Fermi level the density of states, per eV and atom and averaged over about 0.1 eV, is highest (2.05) at the lower end of that range. Within 1.5 eV of the Fermi level it is lowest (0.40) at +0.85 eV."]}, "run_times": {"this_property": ["Our DFT code, r²SCAN single point with density of states (11 atoms, 11×11×11 k-mesh, 20×20×20 k-mesh for the density of states): 2.1 min on 16 vCPUs (AMD EPYC)."]}}